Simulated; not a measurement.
{"formula": "CuVO4", "space_group": "Imma", "property": "band gap", "method": {"name": "HSE06, without phonons or spin–orbit coupling, but for the values that name the coupling", "program": "our DFT code", "known_error": "In our one test on a compound with trivalent Cu, Ag or Au, the mixed-valent AgO, HSE06's gap was a few tenths of an eV narrower than the measured one, though it often overstates other metals' gaps between d levels."}, "notes": ["If this gap lies between the filled and the empty d levels of Cu, HSE06 may overstate it, since in pyrite it sets such levels over 1 eV farther apart than GW does (Zhang and Jiang, 2021, Front. Chem. 9, 747972).", "HSE06's band edges were sought on its k-mesh, at points where the ground state's bands lie at or near their edges, and where its own levels pointed to a narrower gap. So a place that symmetry doesn't fix is usually taken from those bands, and is only rough.", "Coordinates of k are in the reciprocal axes of the conventional cell."], "caution": "The crystal's structure or ground state is in some doubt; see the notes after the results.", "structure": {"cell": {"a": 5.588, "b": 6.104, "c": 7.448}, "sites": [["Cu", "4c", 0.25, 0.25, 0.25], ["V", "4e", 0, 0.25, 0.711], ["O", "8h", 0, 0.057, 0.2327], ["O", "8i", 0.2406, 0.25, 0.5796]], "relaxed_in": "r²SCAN+rVV10", "starting_structure": "a calculated one from the Alexandria database"}, "values": {"band_gap_eV": 1.88, "gap_type": "indirect", "valence_top_at": "Γ", "conduction_bottom_at": "near k = (0.06, 0.54, 0)", "least_direct_gap_eV": 2.33, "least_direct_gap_at": "Γ", "band_gap_with_spin_orbit_eV": 1.88}, "ground_state": {"method": "r²SCAN+rVV10", "program": "our DFT code", "energy_above_hull_meV_per_atom": 83, "band_gap_eV": 0.46, "magnetic_order": "none"}, "repeats": [{"of": "relaxation and ground state", "report": ["VASP relaxed CuVO₄ again in r²SCAN+rVV10, from our DFT code's structure but with its own starting spins, with VASP's own PAW files and energies of the elements. Our DFT code's values are in brackets.", "It has space group Imma, with a = 5.591 Å (5.588 Å), b = 6.105 Å (6.104 Å), c = 7.440 Å (7.448 Å), and no atom shifted by more than 0.005 Å within the cell.", "Formation energy: −1.687 eV per atom (−1.679).", "Volume: 10.58 Å³ per atom (10.59).", "Gap in HSE06: 1.89 eV (1.88).", "Gap in r²SCAN+rVV10: 0.44 eV (0.46).", "For the gap, VASP ran HSE06 on a coarse k-mesh. Its gap is corrected by the change in our DFT code's from that mesh to the ground state's, which is under 0.01 eV."], "run_times": {"this_calculation": ["The learned potential PET-OMat, finite-difference Hessian to precondition DFT's relaxation, 2 runs (12 atoms): 8 to 10 s each on 4 vCPUs (AMD EPYC).", "Our DFT code, HSE06 single point with band energies (12 atoms, 3×3×3 k-mesh, bands at 2 k-points): 10 s on 16 vCPUs (AMD EPYC)."]}}, {"of": "a study of the band edges with spin–orbit coupling", "report": ["VASP calculated the crystal again in r²SCAN with spin–orbit coupling, self-consistently and with no atom moved. VASP's levels were taken at the k-points of our DFT code's edges. The bands without the coupling are our DFT code's.", "Band gap with the coupling: 0.44 eV, indirect, from Γ to a point near k = (0, 0.54, 0). Here k is in the reciprocal axes of the conventional cell.", "Without the coupling, neither edge is a threefold level that lies clear of the other bands, so no split-off energy is given.", "The crystal has an inversion, which with time reversal keeps every level twofold, so no band's spins are split."]}], "notes_on_the_results": {"notes": ["Spin–orbit coupling doesn't change the gap in r²SCAN on this structure, and so is taken not to change HSE06's.", "In hindsight, the test on AgO probably shows no error of HSE06's.", "The remaining notes are on the crystal's structure and ground state.", "Learned potentials relaxed some other structures of this formula and put them higher, and DFT didn't calculate them, so one may still be lower."]}, "run_times": {"this_property": ["Our DFT code, HSE06 single point with band energies (12 atoms, 5×5×5 k-mesh, bands at 7 k-points): 21 s on 16 vCPUs (AMD EPYC).", "Our DFT code, r²SCAN single point, 2 runs (12 atoms): 6 s (4×4×4 k-mesh) and 10 s (288 k-points) on 4 vCPUs (AMD EPYC).", "Our DFT code, r²SCAN single point with band energies (12 atoms, 192 k-points, bands at 177 k-points): 8 s on 16 vCPUs (AMD EPYC).", "Our DFT code, r²SCAN single point with band energies, 2 runs (12 atoms, 192 k-points): 8 s (bands at 10 k-points) and 9 s (bands at 14 k-points) on 4 vCPUs (AMD EPYC).", "Our DFT code, r²SCAN+SOC single point with band energies (12 atoms, 5×5×5 k-mesh, with a search for the band edges over many further k-points): 9 s on 16 vCPUs (AMD EPYC).", "Together these used 12 vCPU-minutes.", "Of these, the runs added for a study of the band edges with spin–orbit coupling (methods run: r²SCAN, r²SCAN+SOC) used 6.7 vCPU-minutes.", "A calculation may also rest on runs that weren't added for it."]}}